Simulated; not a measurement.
{"formula": "Np3Te4", "space_group": "I-43d", "property": "a calculation that gave no result", "of": {"calculation": "a metal's optical spectrum", "settings": {"wavelength": 633, "thickness": 10, "windows": true}}, "method": {"name": "a metal's optical spectrum, for the crystal as relaxed in r²SCAN+rVV10", "program": "dft"}, "notes": ["The remaining notes are on the crystal's structure and ground state.", "A partly filled 5f shell has several states in r²SCAN, and a calculation can end in one that is up to 0.1 eV per atom above the lowest, with another gap and another ranking of the magnetic orders. In our tests, r²SCAN's volumes for metals with moments on uranium, plutonium or americium ran from 6% too small to 15% too large.", "The ground state's moments on neptunium are the spins alone, without the orbital moments that spin–orbit coupling brings. The real moments on neptunium, and their order, may be quite different, and in many such metals they vanish.", "DFT can miss strong correlation in the 5f bands of neptunium, so the real states at the Fermi level may be quite different.", "r²SCAN+rVV10 can give a metal moments that are too large, or that the real one lacks, and can choose the wrong order."], "caution": "The crystal's structure or ground state is in some doubt; see the notes after the results.", "structure": {"cell": {"a": 9.446}, "sites": [["Np", "12a", 0.375, 0, 0.25], ["Te", "16c", 0.0749, 0.0749, 0.0749]], "relaxed_in": "r²SCAN+rVV10", "starting_structure": "a measured one from the Crystallography Open Database"}, "ground_state": {"method": "r²SCAN+rVV10", "program": "dft", "energy_above_hull_meV_per_atom": 0, "magnetic_order": "ferromagnetic"}, "notes_on_the_results": {"notes": ["It was stopped before it finished.", "The remaining notes are on the crystal's structure and ground state.", "A distortion to a lower symmetry strains the crystal by up to 0.3% and shifts atoms by up to 0.03 Å, which is averaged out in the structure that is given."]}, "run_times": {"this_calculation": ["r²SCAN+rVV10 single point with independent-particle optics, with its SCF unconverged (14 atoms, 6×6×6 k-mesh, 186 empty bands, spin-polarised): 9.3 min on 16 vCPUs (AMD EPYC).", "r²SCAN+rVV10 single point with independent-particle optics, unfinished (14 atoms, 6×6×6 k-mesh, 186 empty bands, spin-polarised): 5.0 h on 16 vCPUs (AMD EPYC).", "Together these used 83 vCPU-hours."]}}